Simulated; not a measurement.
{"material": "amorphous SiO₂/largely crystalline HfO₂ with an oxide layer of Dy, at 3.6×10¹⁴ cations/cm²", "family": "thinner and thicker dipole layers between amorphous silica and largely crystalline hafnia", "design": {"dopant": "Dy", "codopant": null, "share": 50, "cations": 4}, "added_cations_1e14_per_cm2": {"Dy": 3.63}, "method": "Learned potentials made this structure. NEP89 quenched the two films, and PET-MAD relaxed them, and then, with every mass set to 25 u, melted the middle of the stack at 5000 K, held it at 3200 K for 4.5 ps, cooled it to 1400 K in 9 ps and then to 100 K, and relaxed it. r²SCAN in our DFT code at 500 eV (PAW, Γ point, dipole correction) then relaxed it for up to 12 steps, towards 0.12 eV/Å. Atoms tagged 0 stayed where the potentials put them, and those tagged 2 moved as one body. The undoped stacks' and crystalline oxides' values were calculated beforehand in our DFT code, with the same PAW files. A threshold shift is the vacuum step of a blank, which is the same stack with a layer of HfO₂, less this stack's. The learned potential is poor for open 4f shells, so it melted Y in place of Dy, and only the DFT relaxation tells the two apart. There Dy is trivalent, with its 4f electrons held in the core, so their levels are left out of the gap. The blank's layer has as many cations as this one. What HSE06 adds to the blank is taken from a blank with eight. No cell was tested for whether bonds still join the silica to the hafnia.", "check_against_measurements": "At this dose the method failed its check. With La, Al and Y, mean shifts from the blank were 0.165 V off, where predicting no shift gives 0.166, though the three came out in the measured order. From the stack with no layer, which wasn't the check's zero, they were 0.05 V off. The measured values were interpolated or scaled from other doses, and the other elements and quantities are unchecked at this one. Measured with Dy alone, in other stacks: about −0.25 V from a 1 nm cap, of which an unknown share reached the interface (Van Elshocht et al., Journal of Vacuum Science and Technology B 27, 209, 2009).", "limits": "There is no silicon channel, gate metal or fixed charge, and the layer was put at the interface by hand. The potentials have no explicit long-range electrostatics. PET-MAD's energies favour large dipoles more than r²SCAN's do, so it probably exaggerates differences between layers. The slab's free faces can set its gap. The melt's height is fixed by an assumed volume for each oxide, which the added thickness mostly repeats.", "note": "This is one small glass. Its step scatters from glass to glass by 0.6 to 1.2 V, depending on the layer, so only the mean of many is a prediction. A state's shares are as our DFT code divides it among the atoms, and another division would give other shares.", "caution": "Some of these results are doubtful; see the notes after them.", "zero_of_the_shifts": "The blank only adds HfO₂ to HfO₂, which should shift nothing, yet its vacuum step lies 0.21 ± 0.05 V from that of the stack with no layer, for an unknown cause. So the zero of these shifts is unsure by about that much, and those from the blank were mostly more negative than the measured ones. This layer's mean shift is negative from the blank and positive from the stack with no layer, so the calculation doesn't show which way it moves a threshold.", "threshold_shift_of_all_cells_V": {"mean": -0.096, "standard_error": 0.072, "cells": 127, "mean_from_the_stack_with_no_layer": 0.116}, "r2SCAN": {"vacuum_step_hafnia_less_silica_eV": -1.839, "slab_gap_eV": 3.991, "highest_filled_state_shares": {"Si": 0.03, "O": 0.94, "Hf": 0.02, "Dy": 0.01}, "lowest_empty_state_shares": {"Si": 0.0, "O": 0.39, "Hf": 0.61, "Dy": 0.0}, "threshold_shift_V": -0.024, "largest_force_left_eV_per_angstrom": 0.072, "dopants": {"Dy": {"effective_coordination_number": 5.41, "oxygen_bond_angstrom": 2.258, "share_of_its_oxygens_on_Si": 0.33, "share_of_its_oxygens_on_Hf": 0.72}}, "Si_O_Si_bridges": 43, "oxygens_on_one_Si": 10, "O_O_bonds": 0}, "structure_from_the_learned_potentials": {"cell_angstrom": [10.5, 10.5, 28.0], "elements": "Si O Si O O O O O O Si O O O O Si Si O Si O Si O O O O Si O Si Si O O Si O O Si Si Si O O O Si O Si O O O Si Si Si Si O O O O O O O O O O O Si Si O O Si O O Si O O O O Hf O O O O O O O O O O O Hf Hf Hf O Hf O O O O O Hf Hf O O Hf O Hf O O O Hf O O O O Hf Hf O O Hf O O O O Hf Hf O O Hf Hf O O Hf O O Hf O O O Hf Hf O O O Hf O Hf O Hf O O O Dy Dy O Dy Dy O O O", "tags": "1110101011001010111000011000011000001001101011011110011011100010000111001111212221121112122211122121222212112221222121112112111221111221122122221111111111", "positions_angstrom": [[3.954, 9.718, 16.716], [10.162, 1.128, 10.377], [2.861, 8.656, 11.776], [9.895, 1.526, 6.341], [9.213, 0.852, 16.857], [2.95, 8.216, 5.618], [4.312, 9.678, 15.139], [3.954, 6.67, 9.043], [6.401, 9.535, 12.676], [9.836, 1.216, 11.97], [7.539, 0.433, 5.572], [5.524, 9.154, 5.544], [10.227, 5.865, 11.536], [8.316, 4.594, 7.984], [7.654, 9.611, 11.662], [4.426, 3.384, 8.866], [3.182, 4.816, 12.158], [7.177, 4.797, 9.106], [2.004, 1.991, 10.653], [0.412, 2.685, 6.884], [1.203, 8.597, 7.53], [1.874, 0.763, 8.508], [1.94, 2.366, 6.467], [7.171, 6.407, 9.28], [6.727, 7.234, 10.585], [10.326, 4.081, 6.319], [7.068, 9.426, 6.014], [8.041, 10.284, 8.613], [0.317, 2.795, 8.512], [5.67, 8.342, 10.07], [2.258, 1.212, 12.042], [9.375, 7.399, 7.564], [2.1, 6.208, 7.113], [9.219, 7.242, 5.946], [4.06, 9.236, 6.273], [2.875, 1.327, 7.318], [9.266, 2.533, 12.692], [3.12, 4.274, 8.538], [8.546, 5.795, 5.621], [6.755, 4.777, 12.044], [6.329, 0.788, 16.773], [1.636, 7.568, 6.34], [7.95, 8.041, 11.286], [5.764, 4.244, 8.513], [7.362, 4.181, 10.609], [4.119, 3.522, 11.979], [8.265, 1.59, 6.449], [4.297, 8.214, 9.255], [0.638, 6.881, 10.753], [4.427, 3.047, 10.456], [7.58, 10.314, 10.165], [0.289, 7.352, 5.414], [3.415, 0.221, 6.274], [10.452, 8.066, 9.866], [3.163, 8.846, 10.199], [9.588, 9.929, 8.278], [6.017, 6.204, 11.625], [8.909, 10.432, 12.382], [4.589, 6.693, 14.902], [7.849, 1.303, 8.028], [10.303, 8.498, 8.327], [2.657, 5.803, 8.587], [1.527, 6.035, 9.692], [7.112, 9.356, 7.646], [8.732, 4.411, 6.44], [4.313, 8.902, 7.824], [8.168, 8.371, 5.412], [0.921, 1.656, 9.482], [2.809, 10.224, 12.216], [1.534, 7.712, 11.874], [4.19, 2.051, 7.964], [7.878, 3.098, 5.948], [3.024, 5.966, 13.796], [9.641, 8.857, 16.825], [0.81, 6.043, 18.92], [2.407, 6.117, 16.851], [0.839, 4.338, 22.587], [7.626, 3.178, 18.284], [4.34, 4.338, 22.587], [0.84, 9.587, 22.587], [9.592, 1.929, 20.578], [2.206, 3.34, 17.073], [8.421, 3.721, 15.41], [7.84, 9.586, 22.586], [7.693, 9.813, 16.931], [5.482, 8.434, 14.185], [6.139, 7.19, 18.426], [4.341, 9.587, 22.587], [2.349, 7.301, 18.47], [6.091, 9.904, 20.767], [6.089, 1.931, 20.578], [9.591, 9.904, 20.766], [7.72, 8.468, 18.43], [10.069, 3.652, 17.564], [0.878, 4.863, 16.36], [2.589, 8.436, 22.158], [4.337, 7.147, 22.525], [3.434, 4.26, 14.853], [9.591, 3.187, 22.16], [4.275, 6.298, 18.825], [4.341, 5.772, 21.057], [7.842, 4.338, 22.588], [7.843, 7.145, 22.528], [4.342, 1.897, 22.534], [9.595, 7.393, 18.392], [2.59, 4.656, 20.769], [9.681, 6.08, 16.776], [3.335, 0.8, 16.833], [9.591, 4.651, 20.765], [6.091, 3.187, 22.161], [9.591, 8.436, 22.158], [7.825, 0.681, 18.989], [0.84, 7.145, 22.531], [4.342, 0.525, 21.062], [2.585, 7.182, 20.574], [5.027, 8.822, 17.609], [0.841, 1.896, 22.533], [0.802, 1.124, 12.772], [8.159, 4.715, 17.053], [0.69, 10.064, 17.131], [2.592, 1.934, 20.579], [4.393, 0.755, 19.047], [9.385, 2.053, 18.489], [2.59, 3.189, 22.162], [0.864, 1.012, 18.678], [2.52, 8.946, 17.059], [2.92, 2.042, 18.433], [6.092, 4.654, 20.769], [6.091, 7.18, 20.575], [6.087, 1.809, 18.414], [7.953, 6.01, 18.939], [4.607, 3.194, 18.089], [0.946, 0.68, 15.514], [7.842, 0.522, 21.06], [0.84, 5.774, 21.058], [0.75, 8.584, 18.744], [7.822, 5.136, 13.136], [7.84, 1.895, 22.529], [0.842, 0.524, 21.061], [7.009, 8.753, 15.433], [7.843, 5.771, 21.058], [9.594, 7.18, 20.576], [6.09, 8.437, 22.157], [2.592, 9.908, 20.77], [3.841, 7.873, 12.79], [3.331, 2.222, 12.793], [9.858, 4.758, 13.266], [9.58, 1.934, 14.933], [5.584, 3.78, 12.621], [4.308, 5.012, 16.691], [2.515, 2.198, 15.108], [0.638, 3.396, 14.868], [6.365, 5.781, 16.979], [1.118, 5.868, 14.461]]}, "structure_after_r2SCAN": {"cell_angstrom": [10.5, 10.5, 28.0], "elements": "Si O Si O O O O O O Si O O O O Si Si O Si O Si O O O O Si O Si Si O O Si O O Si Si Si O O O Si O Si O O O Si Si Si Si O O O O O O O O O O O Si Si O O Si O O Si O O O O Hf O O O O O O O O O O O Hf Hf Hf O Hf O O O O O Hf Hf O O Hf O Hf O O O Hf O O O O Hf Hf O O Hf O O O O Hf Hf O O Hf Hf O O Hf O O Hf O O O Hf Hf O O O Hf O Hf O Hf O O O Dy Dy O Dy Dy O O O", "tags": "1110101011001010111000011000011000001001101011011110011011100010000111001111212221121112122211122121222212112221222121112112111221111221122122221111111111", "positions_angstrom": [[4.262, 9.859, 16.684], [10.177, 1.124, 10.366], [2.925, 8.707, 11.788], [9.895, 1.526, 6.341], [9.584, 1.014, 16.793], [2.95, 8.216, 5.618], [4.576, 9.831, 15.102], [3.954, 6.67, 9.043], [6.448, 9.603, 12.636], [9.848, 1.25, 11.948], [7.539, 0.433, 5.572], [5.524, 9.154, 5.544], [10.242, 5.952, 11.56], [8.316, 4.594, 7.984], [7.7, 9.637, 11.634], [4.426, 3.384, 8.866], [3.291, 4.877, 12.122], [7.18, 4.796, 9.099], [1.993, 2.023, 10.667], [0.412, 2.685, 6.884], [1.203, 8.597, 7.53], [1.874, 0.763, 8.508], [1.94, 2.366, 6.467], [7.186, 6.403, 9.286], [6.754, 7.238, 10.585], [10.326, 4.081, 6.319], [7.068, 9.426, 6.014], [8.041, 10.284, 8.613], [0.317, 2.795, 8.512], [5.692, 8.331, 10.062], [2.269, 1.251, 12.055], [9.375, 7.399, 7.564], [2.1, 6.208, 7.113], [9.219, 7.242, 5.946], [4.06, 9.236, 6.273], [2.875, 1.327, 7.318], [9.351, 2.592, 12.682], [3.12, 4.274, 8.538], [8.546, 5.795, 5.621], [6.819, 4.769, 12.031], [6.691, 0.955, 16.714], [1.636, 7.568, 6.34], [7.974, 8.06, 11.281], [5.764, 4.244, 8.513], [7.398, 4.173, 10.594], [4.178, 3.55, 11.953], [8.265, 1.59, 6.449], [4.314, 8.212, 9.252], [0.683, 6.925, 10.761], [4.439, 3.033, 10.447], [7.585, 10.333, 10.155], [0.289, 7.352, 5.414], [3.415, 0.221, 6.274], [10.489, 8.104, 9.873], [3.219, 8.886, 10.211], [9.588, 9.929, 8.278], [6.071, 6.2, 11.636], [8.938, 10.462, 12.357], [4.833, 6.794, 14.875], [7.849, 1.303, 8.028], [10.303, 8.498, 8.327], [2.657, 5.803, 8.587], [1.536, 6.041, 9.701], [7.112, 9.356, 7.646], [8.732, 4.411, 6.44], [4.313, 8.902, 7.824], [8.168, 8.371, 5.412], [0.932, 1.665, 9.479], [2.835, 10.273, 12.227], [1.619, 7.736, 11.868], [4.19, 2.051, 7.964], [7.878, 3.098, 5.948], [3.232, 6.062, 13.746], [9.968, 9.02, 16.764], [1.159, 6.232, 18.906], [2.705, 6.238, 16.803], [1.198, 4.536, 22.538], [7.983, 3.334, 18.173], [4.7, 4.536, 22.538], [1.199, 9.785, 22.538], [9.951, 2.127, 20.528], [2.547, 3.481, 17.033], [8.994, 3.974, 15.343], [8.2, 9.784, 22.537], [8.031, 9.957, 16.848], [5.693, 8.524, 14.191], [6.48, 7.335, 18.365], [4.701, 9.785, 22.538], [2.693, 7.444, 18.41], [6.45, 10.102, 20.718], [6.448, 2.129, 20.528], [9.951, 10.102, 20.717], [8.038, 8.631, 18.35], [10.435, 3.833, 17.583], [1.199, 4.957, 16.279], [2.949, 8.634, 22.109], [4.696, 7.344, 22.476], [3.722, 4.387, 14.805], [9.951, 3.385, 22.11], [4.618, 6.452, 18.766], [4.7, 5.97, 21.008], [8.202, 4.535, 22.538], [8.202, 7.343, 22.478], [4.701, 2.095, 22.485], [9.94, 7.567, 18.344], [2.949, 4.854, 20.72], [10.051, 6.257, 16.767], [3.67, 0.936, 16.834], [9.951, 4.849, 20.716], [6.45, 3.384, 22.111], [9.951, 8.634, 22.109], [8.184, 0.854, 18.935], [1.2, 7.343, 22.482], [4.701, 0.723, 21.012], [2.944, 7.38, 20.524], [5.338, 8.965, 17.564], [1.201, 2.094, 22.484], [0.804, 1.13, 12.777], [8.529, 4.898, 17.005], [1.023, 10.212, 17.097], [2.952, 2.132, 20.53], [4.762, 0.934, 19.005], [9.744, 2.212, 18.433], [2.95, 3.386, 22.113], [1.211, 1.174, 18.636], [2.84, 9.08, 17.012], [3.28, 2.211, 18.397], [6.451, 4.852, 20.72], [6.451, 7.378, 20.526], [6.447, 1.977, 18.355], [8.303, 6.18, 18.884], [4.962, 3.347, 18.004], [1.34, 0.781, 15.457], [8.201, 0.72, 21.011], [1.199, 5.972, 21.008], [1.089, 8.756, 18.687], [7.886, 5.12, 13.123], [8.2, 2.093, 22.48], [1.201, 0.722, 21.011], [7.266, 8.879, 15.39], [8.202, 5.969, 21.009], [9.953, 7.377, 20.526], [6.45, 8.635, 22.108], [2.951, 10.106, 20.721], [3.938, 7.965, 12.808], [3.362, 2.275, 12.772], [9.949, 4.807, 13.286], [10.021, 1.995, 14.849], [5.652, 3.754, 12.594], [4.63, 5.17, 16.625], [2.917, 2.31, 15.1], [1.044, 3.444, 14.79], [6.714, 5.928, 16.918], [1.35, 5.947, 14.418]]}, "notes_on_the_results": {"known_limit": "Where our DFT code holds a lanthanide's 4f shell in the core, it uses pslibrary's PAW files with an added f projector. That projector was set by agreement with VASP, so a repeat in VASP isn't wholly independent. "}, "run_times": ["melt and quench of 2 cells with the learned potential PET-MAD, 64 runs (154 atoms): 2,453 to 8,651 s each on 4 vCPUs (AMD EPYC, Intel Xeon).", "r²SCAN relaxation in our DFT code, 128 runs (154 atoms): 119 to 1,497 s each on 16 vCPUs (AMD EPYC, Intel Xeon).", "HSE06 single point in our DFT code, 4 runs (154 atoms): 420 to 805 s each on 16 vCPUs (AMD EPYC, Intel Xeon)."]}